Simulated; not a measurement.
{"formula": "Na2ZnGe2Se6", "space_group": "I4/mcm", "property": "phonon spectrum", "method": {"name": "harmonic phonons by finite displacements in r²SCAN+rVV10", "program": "The DFT code for the forces and phonopy 4.13 for the interpolation, with our own scripts for the force constants and sums", "known_error": "In our tests of r²SCAN on insulators without moments, the highest optical frequency at Γ, without any longitudinal shift, was typically 1.3% from the measured one (91 crystals) and the entropy at 298 K 1.2% (62), with nine in ten within about 6 and 4%, but one soft polar mode was 30% too low."}, "notes": ["The force constants are from frozen waves at 4 distinct wavevectors, on a superlattice that is at least 15 Å across.", "The LO–TO splitting is from Born charges and ε∞ found by perturbation theory with r²SCAN.", "The sums over the modes are given whether or not the crystal survives to each temperature, and leave out anharmonicity and thermal expansion.", "An instability between the calculated wavevectors could be missed, as could a weak one to a uniform strain.", "The Debye temperature is that of a Debye spectrum with the same mean frequency, and can lie far from the usual one, which rests on the sound waves.", "The dispersion's lines are in the reciprocal axes of the conventional cell, and run from Γ up to the wave that doubles the primitive cell. A point with * is interpolated, which is least sure for the lowest branches, and can make a real mode imaginary. At ζ = 0 the longitudinal modes have their shift for that direction.", "Wavevectors q are in the reciprocal axes of the conventional cell.", "The remaining notes are on the crystal's structure and ground state.", "The gap in r²SCAN+rVV10 is typically 20 to 30% too narrow, by our tests."], "caution": "Some of these results are doubtful; see the notes after them.", "values": {"has_imaginary_modes": null, "highest_frequency_cm-1": 318, "optical_frequencies_at_gamma_cm-1": [36, 36, 44, 47, 48, 50, 50, 58, 58, 64, 64, 64, 72, 79, 81, 83, 88, 89, 89, 94, 94, 100, 108, 108, 113, 114, 114, 114, 134, 138, 147, 147, 148, 148, 157, 162, 162, 162, 162, 163, 172, 172, 172, 172, 180, 194, 199, 200, 205, 212, 223, 223, 223, 278, 281, 281, 291, 298, 298, 298, 298, 308, 317], "frequencies_at_zone_boundary_cm-1": {"q = (0, 0, 1)": [19, 23, 23, 27, 27, 51, 56, 56, 60, 61, 61, 62, 62, 62, 67, 68, 71, 80, 87, 87, 91, 91, 92, 94, 97, 109, 109, 109, 115, 115, 117, 120, 125, 146, 146, 148, 148, 161, 162, 162, 162, 162, 172, 172, 172, 172, 175, 177, 194, 198, 209, 210, 214, 223, 223, 239, 281, 281, 282, 293, 293, 302, 302, 302, 308, 318], "q = (1/2, 1/2, 0)": [34, 34, 36, 38, 40, 47, 52, 53, 55, 56, 61, 62, 64, 68, 68, 68, 69, 75, 75, 82, 83, 86, 86, 87, 93, 111, 113, 119, 121, 123, 125, 125, 128, 138, 146, 152, 153, 158, 158, 159, 160, 169, 172, 172, 172, 172, 174, 186, 195, 201, 204, 208, 213, 223, 223, 226, 282, 283, 284, 287, 293, 296, 297, 300, 311, 313], "q = (1/2, 0, 1/2)": [36, 36, 39, 39, 42, 42, 46, 46, 55, 55, 57, 57, 64, 64, 72, 72, 74, 74, 82, 82, 91, 91, 96, 96, 105, 105, 106, 106, 114, 114, 115, 115, 143, 143, 151, 151, 156, 156, 158, 158, 161, 161, 173, 173, 174, 174, 179, 179, 197, 197, 205, 205, 219, 219, 224, 224, 284, 284, 285, 285, 296, 296, 301, 301, 311, 311]}, "dispersion_cm-1": {"(ζ, 0, 0)": {"ζ = 0": [0, 0, 0, 36, 36, 44, 47, 48, 50, 50, 58, 58, 64, 64, 64, 72, 79, 81, 83, 88, 89, 89, 94, 94, 100, 108, 108, 113, 114, 114, 114, 134, 138, 147, 147, 148, 148, 157, 162, 162, 162, 163, 170, 172, 173, 173, 180, 190, 194, 199, 200, 205, 212, 223, 223, 223, 278, 281, 288, 291, 298, 298, 298, 305, 308, 317], "ζ = 1/2*": [28, 34, 38, 41, 42, 42, 43, 50, 55, 58, 58, 60, 66, 67, 68, 73, 75, 76, 81, 82, 83, 90, 94, 96, 97, 104, 108, 113, 114, 115, 116, 125, 128, 149, 149, 152, 155, 156, 157, 158, 163, 165, 171, 173, 173, 173, 175, 184, 195, 199, 204, 207, 213, 224, 224, 225, 283, 285, 285, 285, 295, 298, 299, 302, 311, 312], "ζ = 1": [19, 23, 23, 27, 27, 51, 56, 56, 60, 61, 61, 62, 62, 62, 67, 68, 71, 80, 87, 87, 91, 91, 92, 94, 97, 109, 109, 109, 115, 115, 117, 120, 125, 146, 146, 148, 148, 161, 162, 162, 162, 162, 172, 172, 172, 172, 175, 177, 194, 198, 209, 210, 214, 223, 223, 239, 281, 281, 282, 293, 293, 302, 302, 302, 308, 318]}, "(ζ, ζ, 0)": {"ζ = 0": [0, 0, 0, 36, 36, 44, 47, 48, 50, 50, 58, 58, 64, 64, 64, 72, 79, 81, 83, 88, 89, 89, 94, 94, 100, 108, 108, 113, 114, 114, 114, 134, 138, 147, 147, 148, 148, 157, 162, 162, 162, 163, 170, 172, 173, 173, 180, 190, 194, 199, 200, 205, 212, 223, 223, 223, 278, 281, 288, 291, 298, 298, 298, 305, 308, 317], "ζ = 1/4*": [16, 22, 41, 41, 42, 46, 47, 48, 50, 51, 58, 63, 63, 64, 66, 71, 73, 79, 81, 83, 87, 89, 91, 95, 96, 105, 111, 112, 115, 118, 119, 130, 131, 144, 146, 154, 154, 158, 159, 160, 160, 167, 168, 172, 172, 173, 176, 187, 194, 200, 202, 206, 212, 223, 224, 224, 280, 282, 287, 288, 297, 297, 298, 303, 310, 314], "ζ = 1/2": [34, 34, 36, 38, 40, 47, 52, 53, 55, 56, 61, 62, 64, 68, 68, 68, 69, 75, 75, 82, 83, 86, 86, 87, 93, 111, 113, 119, 121, 123, 125, 125, 128, 138, 146, 152, 153, 158, 158, 159, 160, 169, 172, 172, 172, 172, 174, 186, 195, 201, 204, 208, 213, 223, 223, 226, 282, 283, 284, 287, 293, 296, 297, 300, 311, 313]}, "(0, 0, ζ)": {"ζ = 0": [0, 0, 0, 36, 36, 44, 47, 50, 50, 56, 58, 58, 64, 64, 64, 72, 79, 81, 83, 88, 89, 89, 94, 94, 100, 108, 108, 113, 114, 114, 114, 134, 138, 147, 147, 148, 148, 157, 162, 162, 162, 162, 163, 172, 172, 173, 173, 180, 194, 199, 200, 212, 223, 223, 223, 238, 278, 281, 281, 298, 298, 298, 298, 303, 308, 317], "ζ = 1/2*": [12, 12, 29, 34, 34, 38, 53, 53, 58, 58, 59, 59, 60, 62, 64, 64, 79, 80, 87, 87, 91, 94, 94, 99, 100, 108, 108, 111, 112, 114, 114, 116, 142, 146, 146, 148, 148, 153, 162, 162, 162, 162, 172, 172, 173, 173, 173, 178, 196, 196, 205, 211, 219, 223, 223, 238, 280, 281, 281, 295, 295, 301, 301, 303, 308, 318], "ζ = 1": [19, 23, 23, 27, 27, 51, 56, 56, 60, 61, 61, 62, 62, 62, 67, 68, 71, 80, 87, 87, 91, 91, 92, 94, 97, 109, 109, 109, 115, 115, 117, 120, 125, 146, 146, 148, 148, 161, 162, 162, 162, 162, 172, 172, 172, 172, 175, 177, 194, 198, 209, 210, 214, 223, 223, 239, 281, 281, 282, 293, 293, 302, 302, 302, 308, 318]}}, "density_of_states": {"bin_width_cm-1": 20, "percent_of_modes": [0, 6, 11, 11, 9, 10, 3, 10, 11, 4, 5, 5, 0, 0, 10, 5]}, "mean_frequency_cm-1": 146, "mean_frequency_by_element_cm-1": {"Na": 116, "Zn": 139, "Ge": 204, "Se": 137}, "debye_temperature_of_the_mean_frequency_K": 279, "widest_gap_cm-1": 39, "branch_groups": [{"branches": 56, "range_cm-1": [0, 239], "kinetic_energy_percent": {"Se": 58, "Na": 21, "Ge": 11, "Zn": 10}}, {"branches": 10, "range_cm-1": [278, 318], "kinetic_energy_percent": {"Ge": 60, "Se": 38}}], "zero_point_energy_meV_per_atom": 27.1, "vibrational_free_energy_meV_per_atom": {"50 K": 26, "100 K": 20, "200 K": -4, "298 K": -40, "600 K": -192, "1000 K": -453}, "vibrational_entropy_J_per_K_mol_atoms": {"50 K": 6.6, "100 K": 16.0, "200 K": 30.0, "298 K": 39.2, "600 K": 56.1, "1000 K": 68.7}, "isochoric_heat_capacity_J_per_K_mol_atoms": {"50 K": 9.9, "100 K": 17.3, "200 K": 22.3, "298 K": 23.7, "600 K": 24.6, "1000 K": 24.8}, "isochoric_specific_heat_at_298_K_J_per_g_K": 0.356, "mean_on_site_force_constant_N_per_m": {"Na": 22, "Zn": 94, "Ge": 223, "Se": 116}, "rms_displacement_along_one_axis_at_298_K_Å": null, "rms_displacement_along_one_axis_at_0_K_Å": null, "rms_displacement_by_axis_at_298_K_Å": null}, "structure": {"cell": {"a": 7.745, "c": 18.72}, "sites": [["Na", "8f", 0, 0, 0.1163], ["Zn", "4b", 0, 0.5, 0.25], ["Ge", "8g", 0, 0.5, 0.0857], ["Se", "8h", 0.164, 0.664, 0], ["Se", "16l", 0.1691, 0.6691, 0.3379]], "relaxed_in": "r²SCAN+rVV10", "starting_structure": "a measured one from the Crystallography Open Database"}, "ground_state": {"method": "r²SCAN+rVV10", "program": "dft", "energy_above_hull_meV_per_atom": 8, "magnetic_order": "none"}, "notes_on_the_results": {"notes": ["The optical frequencies at Γ are without the shift of the longitudinal modes, which takes none above the highest.", "The zone's boundary is listed only where a wave doubles the cell. The softest mode there has 84% of its kinetic energy on Na and 16% on Se, and moves the atoms mostly along c. Na moves furthest.", "A mode at Γ or on the zone's boundary is too soft, beside the calculation's noise, to be sure of its frequency or that it's real, so the displacements are unsettled and may be far off, and the sums at 50 to 200 K are less sure than the rest."]}, "run_times": {"this_property": ["r²SCAN+rVV10 single point (22 atoms, 4×4×4 k-mesh): 41 s on 4 vCPUs (AMD EPYC).", "r²SCAN+rVV10 single point, 47 runs: from 27 s (22 atoms, 4×4×4 k-mesh) to 1.8 min (44 atoms, 32 k-points) on 16 vCPUs (AMD EPYC), summing to 46 min.", "r²SCAN DFPT permittivity and Born charges with their ground state (22 atoms, 32 k-points, further k-points of its own for the field's response): 46 s on 16 vCPUs (AMD EPYC).", "phonopy, phonon spectrum and thermal properties from given force constants (22 atoms): 4 s on 4 vCPUs (AMD EPYC).", "phonopy, phonon density of states from given force constants (22 atoms): 2 s on 4 vCPUs (AMD EPYC).", "phonopy, phonon dispersion from given force constants (22 atoms): 1 s on 4 vCPUs (AMD EPYC).", "Together these used 13 vCPU-hours."]}}